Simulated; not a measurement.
{"series": "Ions by the loss of OH from Zr(NMe2)₄₋ₙ(OH)ₙ, in the gas", "what_changes": "the number of NMe2 ligands that OH replaces, n", "about": "These values are gathered from the members' own records, and the series may have further members that aren't given here. A pair of members is compared in the methods that have both. The methods disagree on it if two put it in opposite orders, each by more than any stated margin, and it's otherwise too close to tell if one is within that margin. Signs are counted likewise. A percentage is null where the mean size is within the margin. Agreement between methods doesn't show that they're right.", "quantities": [{"quantity": "the threshold at 0 K of dissociative attachment, with the electron on what is lost, in eV", "methods_and_checks": ["A threshold is the least energy that an electron has to bring for the parts at rest, with no barrier or resonance calculated, and a negative one means that the step gives out energy. Single points in PySCF, in a triple-zeta basis with diffuse functions (quadruple zeta for CCSD(T)), on ωB97X-D3(BJ) structures, with a shared spin–orbit shift and, unless the value is vertical, zero-point energy. A member may never have been made. Each ion has the lowest form that any start reached. Other isomers weren't searched for, and may lie lower. Thresholds of attachment aren't checked against measurements."], "members": [{"member": "e⁻ + Zr(NMe2)2(OH)2 → Zr(NMe2)2(OH) + OH⁻", "ωB97M-V": 3.74, "PBE0-D3(BJ)": 3.66, "r²SCAN-D4": 3.63, "B2GP-PLYP-D3(BJ)": 3.71}, {"member": "e⁻ + Zr(NMe2)(OH)3 → Zr(NMe2)(OH)2 + OH⁻", "ωB97M-V": 3.64, "PBE0-D3(BJ)": 3.6, "r²SCAN-D4": 3.56, "B2GP-PLYP-D3(BJ)": 3.62, "CCSD(T)": 3.58}, {"member": "e⁻ + Zr(OH)4 → Zr(OH)3 + OH⁻", "ωB97M-V": 3.68, "PBE0-D3(BJ)": 3.65, "r²SCAN-D4": 3.63, "B2GP-PLYP-D3(BJ)": 3.66, "CCSD(T)": 3.64}], "agreement": {"margin": 0.05, "all methods": {"on_each_member's_sign": {"agree": 3, "disagree": 0}, "on_each_pair's_order": {"agree": 1, "disagree": 0, "too_close_to_tell": 2}}, "PBE0-D3(BJ) against ωB97M-V": {"on_each_member's_sign": {"agree": 3, "disagree": 0}, "on_each_pair's_order": {"agree": 1, "disagree": 0, "too_close_to_tell": 2}, "mean_difference": -0.05, "mean_absolute_difference_as_percent_of_the_mean_size": 1.4, "mean_absolute_difference_in_changes_between_members_as_percent_of_their_mean_size": 50.0}, "r²SCAN-D4 against ωB97M-V": {"on_each_member's_sign": {"agree": 3, "disagree": 0}, "on_each_pair's_order": {"agree": 1, "disagree": 0, "too_close_to_tell": 2}, "mean_difference": -0.08, "mean_absolute_difference_as_percent_of_the_mean_size": 2.2, "mean_absolute_difference_in_changes_between_members_as_percent_of_their_mean_size": 60.0}, "B2GP-PLYP-D3(BJ) against ωB97M-V": {"on_each_member's_sign": {"agree": 3, "disagree": 0}, "on_each_pair's_order": {"agree": 1, "disagree": 0, "too_close_to_tell": 2}, "mean_difference": -0.0233, "mean_absolute_difference_as_percent_of_the_mean_size": 0.6, "mean_absolute_difference_in_changes_between_members_as_percent_of_their_mean_size": 10.0}, "CCSD(T) against ωB97M-V": {"on_each_member's_sign": {"agree": 2, "disagree": 0}, "on_each_pair's_order": {"agree": 0, "disagree": 0, "too_close_to_tell": 1}, "mean_difference": -0.05, "mean_absolute_difference_as_percent_of_the_mean_size": 1.4, "mean_absolute_difference_in_changes_between_members_as_percent_of_their_mean_size": null}}}, {"quantity": "the threshold at 0 K of dissociative ionisation, in eV", "methods_and_checks": ["A threshold is the least energy that an electron has to bring for the parts at rest, with no barrier or resonance calculated, and a negative one means that the step gives out energy. Single points in PySCF, in a triple-zeta basis with diffuse functions (quadruple zeta for CCSD(T)), on ωB97X-D3(BJ) structures, with a shared spin–orbit shift and, unless the value is vertical, zero-point energy. A member may never have been made. Each ion has the lowest form that any start reached. Other isomers weren't searched for, and may lie lower. The check that follows covers only the members that are marked as within it. On 16 measured thresholds of dissociative ionisation (of halomethanes, three hydrides and three carbonyls), ωB97M-V is off by a mean of 0.25 eV (2.1%), which passes the limit of 3% that was set beforehand, as do its trends."], "members": [{"member": "e⁻ + Zr(NMe2)2(OH)2 → Zr(NMe2)2(OH)⁺ + OH + 2 e⁻", "ωB97M-V": 10.93, "PBE0-D3(BJ)": 10.72, "r²SCAN-D4": 10.73, "B2GP-PLYP-D3(BJ)": 10.88}, {"member": "e⁻ + Zr(NMe2)(OH)3 → Zr(NMe2)(OH)2⁺ + OH + 2 e⁻", "ωB97M-V": 11.2, "PBE0-D3(BJ)": 11.03, "r²SCAN-D4": 11.06, "B2GP-PLYP-D3(BJ)": 11.19, "CCSD(T)": 11.26}, {"member": "e⁻ + Zr(OH)4 → Zr(OH)3⁺ + OH + 2 e⁻", "ωB97M-V": 11.71, "PBE0-D3(BJ)": 11.55, "r²SCAN-D4": 11.57, "B2GP-PLYP-D3(BJ)": 11.75, "CCSD(T)": 11.81}], "agreement": {"margin": 0.05, "all methods": {"on_each_member's_sign": {"agree": 3, "disagree": 0}, "on_each_pair's_order": {"agree": 3, "disagree": 0}}, "PBE0-D3(BJ) against ωB97M-V": {"on_each_member's_sign": {"agree": 3, "disagree": 0}, "on_each_pair's_order": {"agree": 3, "disagree": 0}, "mean_difference": -0.18, "mean_absolute_difference_as_percent_of_the_mean_size": 1.6, "mean_absolute_difference_in_changes_between_members_as_percent_of_their_mean_size": 6.4}, "r²SCAN-D4 against ωB97M-V": {"on_each_member's_sign": {"agree": 3, "disagree": 0}, "on_each_pair's_order": {"agree": 3, "disagree": 0}, "mean_difference": -0.16, "mean_absolute_difference_as_percent_of_the_mean_size": 1.4, "mean_absolute_difference_in_changes_between_members_as_percent_of_their_mean_size": 7.7}, "B2GP-PLYP-D3(BJ) against ωB97M-V": {"on_each_member's_sign": {"agree": 3, "disagree": 0}, "on_each_pair's_order": {"agree": 3, "disagree": 0}, "mean_difference": -0.00667, "mean_absolute_difference_as_percent_of_the_mean_size": 0.3, "mean_absolute_difference_in_changes_between_members_as_percent_of_their_mean_size": 11.5}, "CCSD(T) against ωB97M-V": {"on_each_member's_sign": {"agree": 2, "disagree": 0}, "on_each_pair's_order": {"agree": 1, "disagree": 0}, "mean_difference": 0.08, "mean_absolute_difference_as_percent_of_the_mean_size": 0.7, "mean_absolute_difference_in_changes_between_members_as_percent_of_their_mean_size": 7.8}}}, {"quantity": "the threshold at 0 K of dissociative attachment, with the electron on what remains, in eV", "methods_and_checks": ["A threshold is the least energy that an electron has to bring for the parts at rest, with no barrier or resonance calculated, and a negative one means that the step gives out energy. Single points in PySCF, in a triple-zeta basis with diffuse functions (quadruple zeta for CCSD(T)), on ωB97X-D3(BJ) structures, with a shared spin–orbit shift and, unless the value is vertical, zero-point energy. A member may never have been made. Each ion has the lowest form that any start reached. Other isomers weren't searched for, and may lie lower. Thresholds of attachment aren't checked against measurements."], "members": [{"member": "e⁻ + Zr(NMe2)2(OH)2 → Zr(NMe2)2(OH)⁻ + OH", "ωB97M-V": 5.3, "PBE0-D3(BJ)": 5.11, "r²SCAN-D4": 5.12, "B2GP-PLYP-D3(BJ)": 5.21}, {"member": "e⁻ + Zr(NMe2)(OH)3 → Zr(NMe2)(OH)2⁻ + OH", "ωB97M-V": 5.18, "PBE0-D3(BJ)": 5.03, "r²SCAN-D4": 5.05, "B2GP-PLYP-D3(BJ)": 5.08, "CCSD(T)": 4.99}, {"member": "e⁻ + Zr(OH)4 → Zr(OH)3⁻ + OH", "ωB97M-V": 5.16, "PBE0-D3(BJ)": 5.01, "r²SCAN-D4": 5.06, "B2GP-PLYP-D3(BJ)": 5.12, "CCSD(T)": 5.04}], "agreement": {"margin": 0.05, "all methods": {"on_each_member's_sign": {"agree": 3, "disagree": 0}, "on_each_pair's_order": {"agree": 2, "disagree": 0, "too_close_to_tell": 1}}, "PBE0-D3(BJ) against ωB97M-V": {"on_each_member's_sign": {"agree": 3, "disagree": 0}, "on_each_pair's_order": {"agree": 2, "disagree": 0, "too_close_to_tell": 1}, "mean_difference": -0.163, "mean_absolute_difference_as_percent_of_the_mean_size": 3.1, "mean_absolute_difference_in_changes_between_members_as_percent_of_their_mean_size": 28.6}, "r²SCAN-D4 against ωB97M-V": {"on_each_member's_sign": {"agree": 3, "disagree": 0}, "on_each_pair's_order": {"agree": 2, "disagree": 0, "too_close_to_tell": 1}, "mean_difference": -0.137, "mean_absolute_difference_as_percent_of_the_mean_size": 2.6, "mean_absolute_difference_in_changes_between_members_as_percent_of_their_mean_size": 57.1}, "B2GP-PLYP-D3(BJ) against ωB97M-V": {"on_each_member's_sign": {"agree": 3, "disagree": 0}, "on_each_pair's_order": {"agree": 2, "disagree": 0, "too_close_to_tell": 1}, "mean_difference": -0.0767, "mean_absolute_difference_as_percent_of_the_mean_size": 1.5, "mean_absolute_difference_in_changes_between_members_as_percent_of_their_mean_size": 42.9}, "CCSD(T) against ωB97M-V": {"on_each_member's_sign": {"agree": 2, "disagree": 0}, "on_each_pair's_order": {"agree": 0, "disagree": 0, "too_close_to_tell": 1}, "mean_difference": -0.155, "mean_absolute_difference_as_percent_of_the_mean_size": 3.0, "mean_absolute_difference_in_changes_between_members_as_percent_of_their_mean_size": null}}}]}